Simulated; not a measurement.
{"title": "Later ligand exchange, on hydroxylated bixbyite Y₂O₃(111), with 3.1 bridging OH per nm²: first Y(MeCp)₃ binds at O–H and loses MeCp as MeCpH; and in this step the grafted group loses MeCp as MeCpH to another O–H", "sort": "later ligand exchange", "process": "Steps of this sort occur in a precursor's half-cycle of atomic layer deposition. These molecules and this surface are one of many combinations that were calculated for comparison, and need not be a working process.", "equation": "O–H* + O–Y(MeCp)₂* → (O)₂Y(MeCp)* + MeCpH", "notation": "A star marks what is bound to the surface. The atoms before a grafted atom count the surface's hydrogens that its ligands have taken, and it may be bonded to more. MeCp is methylcyclopentadienyl.", "surface": "hydroxylated bixbyite Y₂O₃(111), with 3.1 bridging OH per nm², carrying the product of O–H* + Y(MeCp)₃ → O–Y(MeCp)₂* + MeCpH. Its Y atom is bonded to one O and one OH of the face's own", "molecules": ["Y(MeCp)₃, tris(methylcyclopentadienyl)yttrium", "MeCpH, 1-methylcyclopentadiene"], "series": [{"series": "on several surfaces: first Y(MeCp)₃ binds at X–H and loses MeCp as MeCpH; and in this step the grafted group loses MeCp as MeCpH to another X–H", "what_changes": "the surface", "here": "hydroxylated bixbyite Y₂O₃(111), with 3.1 bridging OH per nm²"}, {"series": "on hydroxylated bixbyite Y₂O₃(111), with 3.1 bridging OH per nm²: first YL₃ binds at O–H and loses L as HL; and in this step the grafted group loses L as HL to another O–H", "what_changes": "the ligand L", "here": "MeCp"}, {"series": "on hydroxylated bixbyite Y₂O₃(111), with 3.1 bridging OH per nm²: Y(MeCp)₃ loses one MeCp after another, the first as it arrives from the gas", "what_changes": "the number of ligands already lost", "here": 1}], "method": {"slab": "The slab was cut from the bulk crystal, with 3 trilayers, of which the lowest is held. Water was split on it, at places that were sought with the learned potential PET-MAD and ranked in r²SCAN+rVV10. Its back has the same ending, which is held too. The cell has r²SCAN+rVV10's own lattice constants. For this record DFT relaxed all but the 49 held atoms of the slab's 164 (Y₄₉C₁₂H₂₅O₇₈), in a periodic cell of 14.97 by 14.97 Å at 120° (1.94 nm²) that is 27.5 Å high. Any DFT that went into making the slab beforehand, as for its lattice constants, was done in our DFT code, another plane-wave PAW code.", "dft": "Plane-wave PAW DFT in VASP 6.6.1, with a cutoff of 500 eV, the Γ point alone, Gaussian smearing of 0.01 eV and a dipole correction. Each gas is one molecule in a box, at the same cutoff. The PAW datasets are VASP's C_GW_new, H_GW, O_GW_new and Y_sv, whose projectors are applied in real space on slabs. Structures were converged on r²SCAN+rVV10's own forces, to 0.03 eV/Å unless a doubt says otherwise, by our optimiser, in which a learned potential only chooses the next point. Each energy is then a single point from a fresh start, with its total moment held at a whole number. Where a closed shell on a slab had orbitals that polarise easily, or a narrow gap, a start with opposed moments was tried too, and a triplet if that won, if the gap was narrow or, in r²SCAN+rVV10, if one atom had filled and empty levels close together. A molecule with a small gap was tried at other total moments. Other methods began from r²SCAN+rVV10's moments, and on a slab kept an open shell's total. The lowest state is given, and that search can miss a lower one. The values in HSE06-D3(BJ), rev-vdW-DF2 and RPBE are such single points on r²SCAN+rVV10's structures, and not those methods' own minima or saddles. RPBE has no dispersion term, so can put a state that dispersion binds, as it does a large adsorbed molecule, far too high. Short launches in RPBE start each run, seed its spins, and print the charges of r²SCAN+rVV10's orbitals, which they then hold still. Their energies and forces, of which VASP can warn, aren't used.", "search": "Paths were searched with the potential PET-MAD (PET-MAD-S 1.6, learned from r²SCAN without spin), with D3(BJ) added. From 9 choices of reacting atoms it relaxed 197 poses with the bonds half made, tried to climb from 32 of them to saddles, and drove the bonds from 20 other starts, and found 49 paths, repeats included. The choices were of these sorts: at an OH bonded to two Y, with that group's own hydrogen; at an OH bonded to three Y, with that group's own hydrogen. A second learned potential made 166 further searches for saddles. The path that is given began as the second potential's proposal. 6 of the lowest paths were then tried in DFT. The record gives one that runs downhill from the gas if there is one, and otherwise the lowest, preferring those without side reactions. Each saddle has a negative curvature in DFT, and was followed down on both sides. A lower path, or another reaction altogether, may exist.", "zero_point_terms": "They are harmonic, from the vibrations of 17 atoms at and around the reacting bonds, with all the others held. Each is for r²SCAN+rVV10's own states, and needn't suit a method whose value is between others. DFT's are from central differences of 0.03 Å, which soften the turning of an X–H, so that a free H₂'s or HF's reads up to about 200i cm⁻¹. "}, "known_errors": ["This sort of step missed our check against measurements. Against 4 measured apparent activation energies, of silanes with silica's OH and of water with Al–CH₃, with zero-point terms added, r²SCAN+rVV10 was off by 0.27 eV on average (31% of their mean size), and too low in 2. On the same structures the error was 0.26 eV (30%) in HSE06-D3(BJ), 0.28 eV (33%) in rev-vdW-DF2, 0.48 eV (56%) in RPBE. Of 5 differences over 0.3 eV between those cases, r²SCAN+rVV10 had the right sign in 3, and was off by 0.45 eV (55%) on average. One reference was measured in supercritical CO₂, and one is our slope through two measured rates. No barrier of a metal precursor, or on a nitride, was checked. As a rough test of energies, one molecule's ligand exchanges in r²SCAN+rVV10 released this share of a whole cycle's measured heat, which includes the film's condensation: 72% for Al₂O₃. These checks, and any counts of repeated searches, are from calculations in our DFT code, another code. On our DFT code's structures for 81 cases, VASP's barriers and energies differed from that code's by a mean 0.016 eV in r²SCAN+rVV10 (1.4% of their mean size), by 0.009 eV or less in HSE06-D3(BJ) and RPBE (under 1%), and by 0.031 eV in rev-vdW-DF2 (3%). In the 38 quickest of 64 cases that were repeated whole, r²SCAN+rVV10's values differed by a median 0.013 eV (1%). But three of those searches ended with another path or site, and had values up to fourfold, or 1.5 eV, apart.", "In 97 random steps of this kind, searched with one potential, a second search with twice the tries found a path more than 0.1 eV lower, or one with no barrier, in 16, where barriers averaged 0.9 eV. Three slower ones hadn't ended, and neither search can find a mechanism that wasn't among its routes.", "In our DFT code, a finer k-mesh moved barriers and reaction energies by under 0.01 eV on average (under 1%), and by 0.17 eV at most.", "Energies are electronic ones, extrapolated to no smearing, with no zero-point, thermal or entropy terms and no spin–orbit coupling. They hold for this slab and coverage, and the slab's size wasn't varied for this case."], "doubts": ["Some of these results are doubtful; see the notes after them."], "reacting_bonds": {"site_and_mechanism": "at an OH bonded to two Y, with that group's own hydrogen", "bonds_to_form": ["H135–C142"], "bonds_to_break": ["O130–H135"], "bonds_free_to_break_or_stay": ["Y138–C139", "Y138–C140", "Y138–C142", "Y138–C143", "Y138–C144"]}, "outcome": "One saddle was found on the path. The path's largest rise is from the surface before the step to the products apart.", "values": [{"quantity": "barrier", "definition": "The energy of the saddle less that of the surface before the step. The path itself starts 0.16 eV above the latter, and no barrier between those two was calculated.", "eV": {"r²SCAN+rVV10": 1.05, "HSE06-D3(BJ)": 1.17, "rev-vdW-DF2": 0.92, "RPBE": 0.99}, "agreement": "The slab's 3 methods with dispersion span 0.25 eV, or 24% of r²SCAN+rVV10's value.", "zero_point_term_to_add_eV": {"r²SCAN+rVV10": -0.11}}, {"quantity": "reverse barrier", "definition": "The energy of the saddle less that of the path's end.", "eV": {"r²SCAN+rVV10": 0.27, "HSE06-D3(BJ)": 0.29, "rev-vdW-DF2": 0.31, "RPBE": 0.6}, "agreement": "The slab's 3 methods with dispersion span 0.04 eV, or 15% of r²SCAN+rVV10's value.", "zero_point_term_to_add_eV": {"r²SCAN+rVV10": -0.1}}, {"quantity": "largest rise", "definition": "Each method's own largest rise from one state to a later one, between the reactants and the products, among the states that it calculated. In r²SCAN+rVV10 it's from the surface before the step to the products apart.", "eV": {"r²SCAN+rVV10": 1.57, "HSE06-D3(BJ)": 1.75, "rev-vdW-DF2": 1.3, "RPBE": 0.99}, "agreement": "The slab's 3 methods with dispersion span 0.45 eV, or 29% of r²SCAN+rVV10's value.", "zero_point_term_to_add_eV": {"r²SCAN+rVV10": -0.02}}, {"quantity": "reaction energy", "definition": "The energy of the products apart less that of the surface before the step. It's negative where the step releases energy. The surface after was relaxed from this path's end, and may not be in its lowest form.", "eV": {"r²SCAN+rVV10": 1.57, "HSE06-D3(BJ)": 1.75, "rev-vdW-DF2": 1.3, "RPBE": 0.14}, "agreement": "The slab's 3 methods with dispersion agree on the sign, and span 0.45 eV, or 29% of r²SCAN+rVV10's value. RPBE, without dispersion, has the same sign as r²SCAN+rVV10.", "zero_point_term_to_add_eV": {"r²SCAN+rVV10": -0.02}}, {"quantity": "reaction energy to the lowest product found", "definition": "The same equation's energy, to the lowest product of a separate search over sites and conformers, which a learned potential proposed and DFT relaxed. No path to that product was calculated. This case's series take this value. Its route or site, before it relaxed: with the Y set on three O of the face's, in a search over the places beside its anchor. In it O127 is bonded to Y138, Y115 and Y108; O130 is bonded to H135, Y117, Y109 and Y104; Y138 is bonded to O127, O128, O126, C157, C156, C152, C155 and C153.", "eV": {"r²SCAN+rVV10": 1.49, "HSE06-D3(BJ)": 1.65, "rev-vdW-DF2": 1.21, "RPBE": 0.06}, "agreement": "The slab's 3 methods with dispersion agree on the sign, and span 0.44 eV, or 30% of r²SCAN+rVV10's value. RPBE, without dispersion, has the same sign as r²SCAN+rVV10."}, {"quantity": "reaction energy before anything leaves", "definition": "The energy of the path's end less that of the surface before the step.", "eV": {"r²SCAN+rVV10": 0.78, "HSE06-D3(BJ)": 0.88, "rev-vdW-DF2": 0.61, "RPBE": 0.39}, "agreement": "The slab's 3 methods with dispersion agree on the sign, and span 0.27 eV, or 35% of r²SCAN+rVV10's value. RPBE, without dispersion, has the same sign as r²SCAN+rVV10.", "zero_point_term_to_add_eV": {"r²SCAN+rVV10": -0.01}}, {"quantity": "desorption energy of what leaves", "definition": "The energy of the products apart less that of the path's end. It includes the surface's relaxation afterwards, and no barrier to it was searched for.", "eV": {"r²SCAN+rVV10": 0.79, "HSE06-D3(BJ)": 0.87, "rev-vdW-DF2": 0.7, "RPBE": -0.24}, "agreement": "The slab's 3 methods with dispersion agree on the sign, and span 0.17 eV, or 22% of r²SCAN+rVV10's value. RPBE, without dispersion, has the opposite sign to r²SCAN+rVV10.", "zero_point_term_to_add_eV": {"r²SCAN+rVV10": -0.01}}], "rate_constants": {"about": "log₁₀ of rates in s⁻¹ over one saddle at one site, by harmonic transition-state theory. Each takes its method's energies, and r²SCAN+rVV10's quantum vibrations of the atoms that the zero-point terms cover, with those under 50 cm⁻¹ raised to that. The spread is that of the methods with dispersion. It isn't the whole error, since tunnelling, other paths, anharmonic motion and the other atoms' entropy are left out. None is given where a barrier is too low for the theory, or from a molecule that the method binds by under 3kT. They haven't been checked against measurements, and aren't rates of growth or etching.", "tables": [{"of": "From the surface before the step over the saddle. The products lie above this saddle, so the whole step can be far slower.", "rates": [{"celsius": 100, "log10_per_second": {"r²SCAN+rVV10": 0.1, "HSE06-D3(BJ)": -1.6, "rev-vdW-DF2": 1.8, "RPBE": 0.9}, "spread_in_decades": 3.4}, {"celsius": 200, "log10_per_second": {"r²SCAN+rVV10": 2.7, "HSE06-D3(BJ)": 1.5, "rev-vdW-DF2": 4.1, "RPBE": 3.4}, "spread_in_decades": 2.6}, {"celsius": 300, "log10_per_second": {"r²SCAN+rVV10": 4.5, "HSE06-D3(BJ)": 3.4, "rev-vdW-DF2": 5.6, "RPBE": 5.0}, "spread_in_decades": 2.2}, {"celsius": 400, "log10_per_second": {"r²SCAN+rVV10": 5.7, "HSE06-D3(BJ)": 4.8, "rev-vdW-DF2": 6.7, "RPBE": 6.2}, "spread_in_decades": 1.9}]}, {"of": "Backwards from the path's end over the saddle. The molecule can desorb instead, so this doesn't rank gases by how readily they react.", "rates": [{"celsius": 100, "log10_per_second": {"r²SCAN+rVV10": 9.9, "HSE06-D3(BJ)": 9.5, "rev-vdW-DF2": 9.3, "RPBE": null}, "spread_in_decades": 0.6}, {"celsius": 200, "log10_per_second": {"r²SCAN+rVV10": 10.3, "HSE06-D3(BJ)": 10.1, "rev-vdW-DF2": 9.9, "RPBE": null}, "spread_in_decades": 0.4}, {"celsius": 300, "log10_per_second": {"r²SCAN+rVV10": 10.7, "HSE06-D3(BJ)": 10.5, "rev-vdW-DF2": 10.3, "RPBE": null}, "spread_in_decades": 0.4}, {"celsius": 400, "log10_per_second": {"r²SCAN+rVV10": 10.9, "HSE06-D3(BJ)": 10.7, "rev-vdW-DF2": 10.6, "RPBE": null}, "spread_in_decades": 0.3}]}]}, "notes": ["HSE06-D3(BJ)'s exact exchange is on VASP's coarser grid (PRECFOCK = Fast). "], "states": {"about": "All of these are r²SCAN+rVV10's, unless a key names another method. An atom's number is its place in the cell, and a bonded neighbour is any atom within about 1.3 times the sum of the covalent radii, which at a saddle can be a mere contact. Energies count from the surface before the step, with any arriving gas far away. An imaginary wavenumber is from DFT's curvature along a direction that the optimiser's model gave, so its size is roughly a lower limit. A slab's gap and edges are those of the whole thin slab at its k-points, surface states and underside included, so they aren't the material's own. Where a molecule has no bound empty level, its LUMO is a state of its box. The dipole is the whole cell's, and is positive where its positive end is on top. Bader's charges are from VASP's smooth valence density, in basins that critic2 found, and in tests lay up to 0.23 e from those of our DFT code (about 6% of Si's, and 10% of H's). Bader's charges are left out where their basins were doubtful, and on a slab with covalent bonds between like atoms, where their signs can mislead. Hirshfeld's are on another scale, and are usually several times smaller. ", "in_order": [{"state": "the surface before the step", "is": "a minimum", "energy_eV": 0.0, "lengths_Å": {"H135–C142": 4.34, "O130–H135": 0.96, "Y138–C139": 2.73, "Y138–C140": 2.71, "Y138–C142": 2.65, "Y138–C143": 2.65, "Y138–C144": 2.69}, "bonded_neighbours_Å": {"O130": "H135 0.96, Y138 2.26, Y117 2.31", "H135": "O130 0.96", "Y138": "O128 2.20, O130 2.26, 10 C at 2.65 to 2.73", "C139": "H145 1.08, C144 1.41, C140 1.41, Y138 2.73", "C140": "C139 1.41, C142 1.42, C141 1.50, Y138 2.71", "C142": "H149 1.08, C140 1.42, C143 1.42, Y138 2.65", "C143": "H150 1.08, C144 1.41, C142 1.42, Y138 2.65", "C144": "H151 1.08, C139 1.41, C143 1.41, Y138 2.69"}, "hirshfeld_charges_e": {"O130": -0.37, "H135": 0.14, "C139": -0.09, "C140": -0.04, "C142": -0.1, "C143": -0.09, "C144": -0.09}, "gap_eV": {"r²SCAN+rVV10": 3.37, "HSE06-D3(BJ)": 3.85}, "band_edges_from_the_vacuum_eV": {"r²SCAN+rVV10": {"highest_filled": -5.08, "lowest_empty": -1.71}, "HSE06-D3(BJ)": {"highest_filled": -5.47, "lowest_empty": -1.62}}, "dipole_e_Å": -0.5}, {"state": "the path's start", "is": "a minimum", "energy_eV": 0.16, "lengths_Å": {"H135–C142": 2.2, "O130–H135": 0.98, "Y138–C139": 2.92, "Y138–C140": 3.73, "Y138–C142": 4.23, "Y138–C143": 3.89, "Y138–C144": 3.07}, "other_bonds_since_the_reactants": "Y104–O130, Y104–C143 and O122–Y138 formed"}, {"state": "the saddle", "is": "a saddle", "energy_eV": 1.05, "lengths_Å": {"H135–C142": 1.24, "O130–H135": 1.48, "Y138–C139": 3.39, "Y138–C140": 3.72, "Y138–C142": 3.96, "Y138–C143": 3.96, "Y138–C144": 3.56}, "angles_deg": {"O130–H135–C142": 164, "Y138–C142–H135": 39}, "imaginary_wavenumber_per_cm": 489, "bonded_neighbours_Å": {"O130": "Y138 2.16, Y117 2.33, Y104 2.52", "H135": "C142 1.24", "Y138": "O130 2.16, O122 2.25, O128 2.28, C157 2.65, C156 2.67, C152 2.70, C155 2.73, C153 2.77", "C139": "H145 1.08, C140 1.37, C144 1.44", "C140": "C139 1.37, C142 1.46, C141 1.49", "C142": "H149 1.09, H135 1.24, C140 1.46, C143 1.47", "C143": "H150 1.09, C144 1.37, C142 1.47", "C144": "H151 1.09, C143 1.37, C139 1.44"}, "hirshfeld_charges_e": {"O130": -0.45, "H135": 0.04, "C139": -0.08, "C140": 0.02, "C142": -0.08, "C143": -0.06, "C144": -0.05}, "gap_eV": {"r²SCAN+rVV10": 3.34, "HSE06-D3(BJ)": 3.86}, "dipole_e_Å": -0.63, "other_bonds_since_the_reactants": "Y104–O130 and O122–Y138 formed"}, {"state": "the path's end", "is": "a minimum", "energy_eV": 0.78, "lengths_Å": {"H135–C142": 1.1, "O130–H135": 2.37, "Y138–C139": 5.92, "Y138–C140": 5.32, "Y138–C142": 4.48, "Y138–C143": 4.77, "Y138–C144": 5.62}, "bonded_neighbours_Å": {"O130": "Y138 2.10, Y117 2.33, Y104 2.41", "H135": "C142 1.10", "Y138": "O130 2.10, O122 2.24, O128 2.27, C157 2.68, C156 2.68, C152 2.69, C155 2.69, C153 2.70", "C139": "H145 1.08, C140 1.36, C144 1.45", "C140": "C139 1.36, C141 1.49, C142 1.49", "C142": "H135 1.10, H149 1.11, C140 1.49, C143 1.50", "C143": "H150 1.09, C144 1.35, C142 1.50", "C144": "H151 1.09, C143 1.35, C139 1.45"}, "hirshfeld_charges_e": {"O130": -0.51, "H135": 0.05, "C139": -0.07, "C140": 0.03, "C142": -0.06, "C143": -0.04, "C144": -0.03}, "gap_eV": {"r²SCAN+rVV10": 3.26, "HSE06-D3(BJ)": 4.06}, "dipole_e_Å": -0.47, "other_bonds_since_the_reactants": "Y104–O130 and O122–Y138 formed"}, {"state": "the surface after the step", "is": "a minimum", "bonded_neighbours_Å": {"O130": "Y138 2.10, Y117 2.33, Y104 2.39", "Y138": "O130 2.10, O122 2.25, O128 2.27, C157 2.66, C152 2.67, C156 2.68, C153 2.70, C155 2.71"}, "bader_charges_e": {"O130": -1.43, "Y138": 2.06}, "hirshfeld_charges_e": {"O130": -0.53}, "gap_eV": {"r²SCAN+rVV10": 3.43, "HSE06-D3(BJ)": 3.99}, "band_edges_from_the_vacuum_eV": {"r²SCAN+rVV10": {"highest_filled": -5.28, "lowest_empty": -1.85}, "HSE06-D3(BJ)": {"highest_filled": -5.72, "lowest_empty": -1.73}}, "dipole_e_Å": -0.65, "other_bonds_since_the_reactants": "Y104–O130 and O122–Y138 formed"}, {"state": "the leaving gas", "is": "a molecule of C₆H₈", "lengths_Å": {"H135–C142": 1.1}, "bonded_neighbours_Å": {"H135": "C142 1.10", "C139": "H145 1.08, C140 1.35, C144 1.46", "C140": "C139 1.35, C141 1.49, C142 1.50", "C142": "H149 1.10, H135 1.10, C143 1.50, C140 1.50", "C143": "H150 1.08, C144 1.35, C142 1.50", "C144": "H151 1.08, C143 1.35, C139 1.46"}, "hirshfeld_charges_e": {"H135": 0.06, "C139": -0.07, "C140": 0.01, "C142": -0.07, "C143": -0.06, "C144": -0.06}, "homo_lumo_gap_eV": {"r²SCAN+rVV10": 3.95, "HSE06-D3(BJ)": 4.77}}]}, "structures": {"about": "Positions in Å of the reacting groups and the atoms that hold them, with the vacuum along +z. The slab is periodic in its plane, so two bonded atoms may be printed a cell apart. The minima and saddles are r²SCAN+rVV10's.", "the path's start": "Y104 -0.12 6.27 14.23; Y117 1.85 3.06 14.57; O130 1.19 4.84 15.97; H135 1.55 5.52 16.57; Y138 -0.73 4.09 16.93; C139 0.12 6.46 18.41; C140 1.48 6.80 18.21; C141 2.64 6.34 19.04; C142 1.54 7.65 17.09; C143 0.22 7.85 16.60; C144 -0.66 7.12 17.43; H145 -0.26 5.93 19.27; H146 2.56 6.70 20.07; H147 2.72 5.25 19.09; H148 3.59 6.72 18.64; H149 2.46 8.09 16.70; H150 -0.08 8.55 15.83; H151 -1.74 7.13 17.38", "the saddle": "Y104 -0.11 6.21 14.22; Y117 1.84 3.11 14.61; O130 1.14 4.88 15.95; H135 1.61 6.16 16.53; Y138 -0.63 4.05 16.87; C139 0.08 6.81 18.70; C140 1.43 6.71 18.45; C141 2.46 6.01 19.26; C142 1.67 7.26 17.11; C143 0.40 7.86 16.70; C144 -0.55 7.52 17.62; H145 -0.42 6.44 19.59; H146 2.05 5.70 20.22; H147 2.82 5.12 18.74; H148 3.32 6.65 19.44; H149 2.63 7.74 16.87; H150 0.22 8.44 15.79; H151 -1.61 7.75 17.56", "the path's end": "Y104 -0.09 6.18 14.19; Y117 1.85 3.12 14.61; O130 1.12 4.95 15.88; H135 1.55 6.84 17.23; Y138 -0.55 4.10 16.81; C139 0.91 9.48 18.81; C140 1.82 8.48 18.67; C141 2.78 7.98 19.68; C142 1.72 7.93 17.29; C143 0.61 8.72 16.67; C144 0.16 9.62 17.57; H145 0.75 10.07 19.70; H146 2.72 8.54 20.61; H147 2.60 6.92 19.90; H148 3.81 8.04 19.31; H149 2.68 8.10 16.75; H150 0.20 8.55 15.67; H151 -0.64 10.34 17.41"}, "notes_on_the_results": {"doubts": ["The path starts where Y138–C140, Y138–C142 and Y138–C143 parted already. No path up to there was converged, so a higher saddle may come first."]}, "run_times": ["search for the lowest product with the learned potential PET-MAD and D3(BJ), 2 runs (164 to 178 atoms): 495 to 811 s each on 16 vCPUs (AMD EPYC, Intel Xeon).", "first guesses at the step's saddles with the learned potential PET-MAD and D3(BJ), 2 runs (164 to 178 atoms): 964 to 1,117 s each on 16 vCPUs (AMD EPYC).", "relaxations with a learned potential, and not DFT, 2 runs (150 to 164 atoms): 22 to 62 s each on one shared H100.", "checks of the proposed structures with the learned potential PET-MAD and D3(BJ), 3 runs (164 to 178 atoms): 78 to 231 s each on 8 vCPUs (AMD EPYC, Intel Xeon).", "r²SCAN+rVV10 relaxation in VASP, with the learned potential PET-MAD choosing the steps, 13 runs (138 to 164 atoms): 886 to 4,232 s each on 32 vCPUs (AMD EPYC, Intel Xeon).", "r²SCAN+rVV10 single point in VASP, after a rough start in RPBE, 18 runs (138 to 164 atoms): 556 to 2,029 s each on 32 vCPUs (AMD EPYC, Intel Xeon).", "r²SCAN+rVV10 relaxation of a molecule in VASP, with the learned potential PET-MAD choosing the steps, 3 runs (14 to 40 atoms): 154 to 3,163 s each on 8 vCPUs (AMD EPYC).", "r²SCAN+rVV10 single point of a molecule in VASP, after a rough start in RPBE, 3 runs (14 to 40 atoms): 197 to 1,163 s each on 8 vCPUs (AMD EPYC).", "relaxations with the learned potential PET-MAD and D3(BJ), 2 runs (150 to 164 atoms): 138 to 306 s each on 16 vCPUs (AMD EPYC).", "search for the step's paths with the learned potential PET-MAD and D3(BJ) (164 atoms): 5,183 s on 16 vCPUs (AMD EPYC).", "searches for saddles and their ends with a learned potential, and not DFT, 3 runs (164 atoms): 20 to 153 s each on one shared H100.", "turning groups about their bonds, with no energies: 3 s on 4 vCPUs (Intel Xeon).", "r²SCAN+rVV10 search for saddles and their ends in VASP, with the learned potential PET-MAD choosing the steps (164 atoms): 19,807 s on 32 vCPUs (AMD EPYC).", "rev-vdW-DF2 single point in VASP, after a rough start in RPBE, 5 runs (150 to 164 atoms): 508 to 1,880 s each on 16 vCPUs (AMD EPYC, Intel Xeon).", "RPBE single point in VASP, after a rough start in RPBE, 5 runs (150 to 164 atoms): 583 to 1,251 s each on 16 vCPUs (AMD EPYC, Intel Xeon).", "HSE06-D3(BJ) single point in VASP, after a rough start in RPBE, 5 runs (150 to 164 atoms): 2,099 to 3,651 s each on 32 vCPUs (AMD EPYC, Intel Xeon).", "rev-vdW-DF2 single point of a molecule in VASP, after a rough start in RPBE (14 atoms): 170 s on 8 vCPUs (AMD EPYC).", "RPBE single point of a molecule in VASP, after a rough start in RPBE (14 atoms): 109 s on 8 vCPUs (AMD EPYC).", "HSE06-D3(BJ) single point of a molecule in VASP, after a rough start in RPBE (14 atoms): 54 s on 8 vCPUs (AMD EPYC).", "r²SCAN+rVV10 force constants by finite differences in VASP, 4 runs (150 to 164 atoms): 4,878 to 27,034 s each on 32 vCPUs (AMD EPYC, Intel Xeon).", "r²SCAN+rVV10 force constants by finite differences in VASP (14 atoms): 4,541 s on 8 vCPUs (AMD EPYC)."]}